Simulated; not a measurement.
{"formula": "GdCu4Ag", "space_group": "F-43m", "property": "electric field gradients and quadrupole couplings", "method": {"name": "r²SCAN", "program": "dft", "known_error": "In our tests on 74 crystals, none a known magnet or with a U, 83 quadrupole couplings lay typically 10% from the measured ones, but small ones can be far off, and in four salts with nearly degenerate d orbitals Fe's Mössbauer splittings were mostly 1.6 to 3 times too large."}, "notes": ["The gradients are for atoms at rest. Vzz is the tensor's principal value of largest size. A coupling is the size of eQVzz/h, for the isotope's tabulated quadrupole moment Q (Stone, IAEA, INDC(NDS)-0833, 2021).", "Spin–orbit coupling is left out, which can move the gradients at and beside Gd. In our tests it moved some heavy elements' by next to nothing, and Bi's in Bi₂Se₃ by over half.", "The gradients are those of the magnetic state, whose order, uneven filling of the orbitals or slight distortion can give a site a gradient or an asymmetry that the structure's symmetry forbids. Where it makes a site's atoms differ, the largest is given. An NQR line leaves out the hyperfine field of that order, which would split it.", "The remaining notes are on the crystal's structure and ground state.", "r²SCAN can choose the wrong magnetic order in a metal."], "caution": "Some of these results are doubtful; see the notes after them.", "values": {"sites": {"Gd": {"Vzz_1e21_V_per_m2": null}, "Cu": {"Vzz_1e21_V_per_m2": -3.95, "asymmetry": 0.01, "Vzz_axis": "along ⟨111⟩", "isotope": "63Cu", "quadrupole_coupling_size_MHz": 21.0, "highest_NQR_line_MHz": 10.5}, "Ag": {"Vzz_1e21_V_per_m2": null}}}, "structure": {"cell": {"a": 7.114}, "sites": [["Gd", "4a", 0, 0, 0], ["Cu", "16e", 0.6237, 0.6237, 0.6237], ["Ag", "4c", 0.25, 0.25, 0.25]], "relaxed_in": "r²SCAN", "starting_structure": "a calculated one from the Open Quantum Materials Database"}, "ground_state": {"method": "r²SCAN", "program": "dft", "energy_above_hull_meV_per_atom": 0, "magnetic_order": "antiferromagnetic", "kind_of_order_is_decided_in_this_method": false}, "notes_on_the_results": {"notes": ["In 10²¹ V/m², Vzz comes out as −0.17 (asymmetry 0.00) at Gd and +0.07 (asymmetry 0.00) at Ag. That isn't given as a value, since it changes much with the k-points.", "Among the atoms of Cu, Vzz lies along 4 different directions.", "By Löwdin's projections, Cu's d orbitals hold 9.75 electrons, and dxy + dx²−y² − (dxz + dyz)/2 − dz² is 0.00, with z along the axis of Vzz. These counts move charge from anions to cations, so they compare only between sites with like neighbours, and to about 0.03 electron. A positive imbalance makes Vzz more positive, but uneven p orbitals, which aren't counted, often outweigh it.", "The remaining notes are on the crystal's structure and ground state.", "The magnetic order is undecided, since the lowest states are too close to rank with confidence."]}, "run_times": {"this_property": ["r²SCAN single point with electric field gradients, 2 runs (12 atoms, spin-polarised): 49 s (490 k-points) and 74 s (972 k-points) on 16 vCPUs (AMD EPYC).", "r²SCAN single point (12 atoms, 512 k-points, spin-polarised): 53 s on 16 vCPUs (AMD EPYC).", "Together these used 47 vCPU-minutes."]}}